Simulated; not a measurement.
{"formula": "ZnVO3", "space_group": "P-1", "property": "lattice thermal conductivity", "of": {"temperature_K": 300}, "method": {"name": "the phonons' Boltzmann equation by relaxation times, with three-phonon and isotope scattering but none by spins, and wave-like tunnelling between branches, on forces from r²SCAN+U", "program": "The DFT code and phono3py 4.13, with our own scripts for the force constants", "known_error": "In our tests near 300 K, some in PBEsol, crystals that were too anharmonic for this method or had imaginary modes came out at 0.3 to 4 times the measured value."}, "notes": ["The crystal is taken as perfectly ordered, and any mixing of its elements on one kind of site, as in a solid solution, would usually lower the conductivity, and greatly if their masses differ widely.", "The forces are those of the ferromagnetic state that was calculated, at 0 K. Heat that the spins carry is left out, and so is their scattering of phonons. That scattering would lower the lattice's part, above all where the spins are disordered. In our test at 300 K, MnF₂, MnO and MnTe, and NiO and Fe₂O₃ with a U, came out at 0.7 to 1.4 times their measured conductivities, but Cr₂O₃ at 3.4 times.", "Wavevectors q are in the reciprocal axes of the conventional cell.", "The remaining notes are on the crystal's structure and ground state.", "r²SCAN+U can choose the wrong magnetic order, or give one to a crystal that really has none.", "A U can give moments to a compound with one d electron that really has none, as it does the metal SrVO₃, and VO₂, whose ions really pair.", "With a U, an order of the d orbitals can distort a crystal far more than it really does."], "caution": "Some of these results are doubtful; see the notes after them.", "structure": {"cell": {"a": 4.925, "b": 5.081, "c": 5.422, "alpha": 96.04, "beta": 113.23, "gamma": 117.38}, "sites": [["Zn", "2i", 0.2326, 0.1368, 0.3906], ["V", "2i", 0.3058, 0.6642, 0.9563], ["O", "2i", 0.1335, 0.4384, 0.2168], ["O", "2i", 0.242, 0.2747, 0.754], ["O", "2i", 0.4864, 0.0783, 0.2212]], "relaxed_in": "r²SCAN+U (U = 1 eV on V)", "starting_structure": "a calculated one from the Open Quantum Materials Database"}, "values": {"conductivity_W_per_m_K": null}, "ground_state": {"method": "r²SCAN+U", "program": "dft", "energy_above_hull_meV_per_atom": 16, "magnetic_order": "ferromagnetic", "kind_of_order_is_decided_in_this_method": false}, "notes_on_the_results": {"notes": ["The conductivity isn't settled, since the fitted force constants give imaginary phonons, among them a long sound wave of 7i cm⁻¹ at q = (0, 0, 1/9) (in the Brillouin zone of P-1), with 41% of its kinetic energy on Zn, 31% on V and 29% on O, which may be the fit's error or a real instability.", "With the imaginary modes simply left out, phono3py gives 8.7 W/(m K) at 300 K, as a mean over directions, with principal values from 5.4 to 11. That is by relaxation times and tunnelling, and without four-phonon scattering. It may be far off, and counts as no value. In our test in DFT, five real crystals with modes of up to 110i cm⁻¹ came out at 0.3 to 1.9 times their measured conductivities.", "A separate calculation of its harmonic spectrum, by frozen waves, found no imaginary mode at its own wavevectors.", "The remaining notes are on the crystal's structure and ground state.", "The crystal's relaxation began in space group R-3 with 10 atoms in the primitive cell, and didn't keep that symmetry.", "Another structure of this formula, one built by analogy with a form of MgVO₃, in space group Cmcm, lies 11 meV per atom below the crystal.", "The magnetic order is undecided, since the lowest states are too close to rank with confidence."]}, "run_times": {"this_property": ["Drawing of randomly displaced supercells: 2 s on 4 vCPUs (AMD EPYC).", "r²SCAN+U single point, 146 runs (spin-polarised): from 9 s (30 atoms, 18 k-points) to 94 s (50 atoms, 50 k-points) on 16 vCPUs (AMD EPYC), summing to 59 min.", "PBEsol+U single point, 4 runs (10 atoms, spin-polarised): from 8 s (48 k-points, light settings) to 14 s (100 k-points) on 4 vCPUs (AMD EPYC), summing to 43 s.", "PBEsol+U single point (10 atoms, 392 k-points, spin-polarised): 16 s on 16 vCPUs (AMD EPYC).", "PBEsol+U search for the lowest filling of the orbitals, 2 runs (10 atoms, 3×3×3 k-mesh, spin-polarised, light settings): 6 to 20 s each on 4 vCPUs (AMD EPYC).", "PBEsol+U relaxation (10 atoms, 100 k-points, spin-polarised, 11 steps): 16 s on 16 vCPUs (AMD EPYC).", "PBEsol+U single point with band energies, 3 runs (10 atoms, 392 k-points, spin-polarised): from 13 s (bands at 53 k-points) to 17 s (bands at 303 k-points) on 16 vCPUs (AMD EPYC), summing to 44 s.", "PBEsol+U DFPT permittivity and Born charges with their ground state (10 atoms, 252 k-points, further k-points of its own for the field's response, spin-polarised): 51 s on 16 vCPUs (AMD EPYC).", "phono3py, harmonic phonons, after a fit of force constants to given forces (10 atoms, 891 q-points): 1.9 min on 16 vCPUs (AMD EPYC).", "phono3py, phonon Boltzmann transport by relaxation times with three-phonon scattering, after a fit of force constants to given forces (10 atoms, 891 q-points): 9.2 min on 16 vCPUs (AMD EPYC).", "Together these used 19 vCPU-hours."]}}